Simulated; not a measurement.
{"title": "Selective deposition: HfCl₄ [hafnium tetrachloride] on a layer of the inhibitor PhNMe₂ [N,N-dimethylaniline] on bare W(110)", "layer": {"each_molecule_binds_by": "PhNMe₂ → C₈H₁₀N* + ½ H₂", "molecules_in_the_full_cell": 3, "molecules_per_nm2": 2.0, "note": "The layer is taken as given here, whether or not it would form and last at a process's temperature."}, "notation": "A star marks what is bound to the surface, and an inhibitor's group is written as its formula in square brackets.", "series": [{"series": "Selective deposition: HfCl₄ [hafnium tetrachloride] on a layer of PhNMe₂ [N,N-dimethylaniline] on each surface", "what_changes": "the surface"}, {"series": "Selective deposition: each precursor on a layer of PhNMe₂ [N,N-dimethylaniline] on bare W(110)", "what_changes": "the precursor"}, {"series": "Selective deposition: HfCl₄ [hafnium tetrachloride] on a layer of each inhibitor on bare W(110)", "what_changes": "the inhibitor"}], "method": {"slab": "The slab was cut from the bulk crystal, with 4 atomic layers. The lowest 2 are held at the bulk's places. Its pattern was then repeated in a wider cell. Learned potentials proposed the layer's packing. For this record DFT relaxed all but the 42 held atoms of the slab's 141 (W₈₄C₂₄H₃₀N₃), in a periodic cell of 12.94 by 12.94 Å at 118° (1.48 nm²) that is 27.5 Å high. Those atoms and that height are the full layer's.", "dft": "Plane-wave PAW DFT, with a cutoff of 510 eV (around which the plane waves fade out), a 2×2 mesh of k-points shifted from Γ by 0.5 and 0.5 of a step, Gaussian smearing of 0.2 eV and a dipole correction. Each gas is one molecule in a box, at the same cutoff. Structures were converged on r²SCAN+rVV10's own forces, to 0.05 eV/Å, or at worst 0.1, unless a doubt says otherwise, by our optimiser, in which a learned potential only chooses the next point. Each energy is then a single point with a search for lower electronic states, magnetic ones included. The values in optB88-vdW and rev-vdW-DF2 are such single points on r²SCAN+rVV10's structures, and not those methods' own minima or saddles.", "search": "The structures were proposed by the potential PET-MAD (PET-MAD-S 1.6, learned from r²SCAN without spin), with D3(BJ) added. For binding, the whole precursor was dropped on the layer from up to 32 starts, and the lowest were briefly annealed with the layer. A reaction's own start counts as bound too, unless the potential's way in to it has a hump that would hinder it. A lower start behind such a hump is noted, or listed as a reaction if it binds by over 1.8 eV. Each search's energies count from the lowest, in DFT, of a few forms of the layer alone, among them any lower one that it had itself made. These reactions were searched, unless a note says otherwise: the sort that is fastest on the clean face and up to two others, at the roomiest places that the layer leaves, and the likeliest of a few sorts of attack on the inhibitor. For each, the precursor was lowered into the layer from up to 32 starts, held with its bonds half made, and annealed. The lowest structures were climbed to saddles, or scanned along those bonds. Where the top was low, the precursor was also drawn back out by stages, to look for a higher point on its way in. DFT then converged the best path's top and its products, but didn't follow the path between them. A saddle has a negative curvature in DFT along the reacting bonds, and may have soft unstable motions besides. Where none was reached, the top is a structure that springs held, without the springs' energy, which can lie above or below the true saddle. Where the way in has a top too, the values are for the one whose free energy at 500 K is estimated to be higher, and each rate takes whichever is higher by its own method and temperature. A second learned potential also annealed some of the best structures, and its structure is used where DFT found that clearly lower. A lower pose or path, or another reaction altogether, may exist.", "states": "All of these are r²SCAN+rVV10's, unless a key names another method. An atom's number is its place in the cell, and a bonded neighbour is any atom within about 1.3 times the sum of the covalent radii, which at a saddle can be a mere contact. Energies count from the surface before the step, with any arriving gas far away. The dipole is the whole cell's, and is positive where its positive end is on top. The room above a site is the mean distance to the inhibitors' nearest heavy atom from points 1.5, 3 and 4.5 Å above it, each counted up to 6 Å. Positions are those of the precursor and the atoms that hold it, with the vacuum along +z.", "rates": "Rates are by transition-state theory, from each named method's energies on r²SCAN+rVV10's structures, with a value for each temperature. The spread is the range of the methods' logarithms. rev-vdW-DF2 and optB88-vdW are close kin, so their agreement shows little. Gases are ideal, with their translation, rigid rotation, symmetry number and spin. Vibrations from the clean face are r²SCAN+rVV10's harmonic ones for the same sort of state without the inhibitor, so they leave out any entropy that crowding takes. Estimated vibrations come from a rule of ours, which turns a gas's rigid motions into soft vibrations and is fitted to calculated ones, so their prefactors are only typical ones. On 919 calculated states, most of them outside that fit, it misses the free energy's thermal part by 12% on average (about 13-fold in a rate at 280 °C), and by far more with bulky ligands, so it's shifted to match a like calculated state where there is one. Every site is taken to cover 0.2 nm², to match the calculated one, to ignore its neighbours and to trap each molecule that strikes it while it's empty. Desorption follows from that by detailed balance. “At once” marks a constant over kT/h, about 10¹³ s⁻¹, where this theory fails and no spread is given. A reaction's rate is how fast an unreacted site is converted for good, if that were its only reaction. A product can fall back until its by-product leaves, or until a further step uses it up, which is assumed to take a second. Only the time that a site spends unreacted is counted, so a rate can exceed that step's. The rate includes the wait for a molecule, so it can't exceed the collisions, and methods that all reach that limit may still differ on the barrier. Tunnelling, other conformers and a weakly bound molecule's free gliding are left out, so the spread isn't the whole error. These are single steps on an ideal face, and not rates of growth."}, "known_errors": ["This method's transition states missed our check against measurements: r²SCAN+rVV10 put 18 of 19, mostly of small molecules on silicon and metals, lower against the gas than experiments do, and was off by 0.38 eV on average (76% of their mean size, or 3.7 decades in a rate at 250 °C), and rev-vdW-DF2 by 0.30 eV (59%). A second check judged r²SCAN+rVV10's mean errors by pass marks that we fixed beforehand. Its measurements are mostly of small molecules, and its desorptions mostly of weakly bound ones, near 200 K. The 55 free-energy barriers to desorption from metals were 22% off, mostly too high, which passes, but is no better than guessing one value for all (rev-vdW-DF2 was 30% off, mostly too low, and misses). Without Au and Ag r²SCAN+rVV10's error is 32%, which would miss. The 31 on bare oxides and graphite were 18% off, which passes (rev-vdW-DF2 was 29% off, and misses). The 20 prefactors of desorption were 1.5 decades off, mostly too high, which only just passes, but is no better than guessing one value for all. The 16 free-energy barriers to a first reaction on metals were 26% off, mostly too low, which misses (rev-vdW-DF2 was 26% off, mostly too low, and misses). The 14 free-energy barriers to a layer's decomposition on metals were 51% off, mostly too high, which misses, and is no better than guessing one value for all (rev-vdW-DF2 was 50% off, and misses). The worst was four times too high, in a perfect layer that left its fragments no free site, and 3 more layers gave no value. The 10 chances that a precursor reacts at a collision were 4.2 decades off, too high in 8, which misses, and is no better than guessing one value for all (rev-vdW-DF2 was 4.0 decades off, too high in 8, and misses). About half of those references are our estimates from the dose that saturates a face, whereas the calculation is for its best site. The 12 chances that H₂ or CH₄ reacts at a collision with a metal were 1.6 decades off, too high in 12, which passes (rev-vdW-DF2 was 1.0 decades off, too high in 10, and passes). The 43 full layers' densities were 27% off, which misses. On metals the outcome was right for 42 of 43 molecules that react on heating, and 18 of 27 that leave whole, which misses. Another 5 of its slowest cases hadn't ended. No rate was checked for a precursor of Mo, Ru or Hf, on a native oxide, or for any precursor on a layer.", "The layer is one packing in a small periodic cell, on an ideal slab, and a missing molecule repeats in every cell. A real layer has a range of gaps, and boundaries and dirt, and can spread aside to make room. A co-reactant can also change it, as by hydrolysing a silane's remaining ligands. So these numbers don't say whether a real film grows. No barrier in a layer has been checked against a measurement.", "Forty cases on layers were searched again, from another seed and with twice the effort. In r²SCAN+rVV10, 76 bound states moved by 0.06 eV on average (5% of the binding), and three were lower by 0.2 to 0.9 eV. 126 reactions' tops moved by 0.15 eV (13% of their mean distance from the gas's level): 12 were lower by 0.2 to 1.3 eV, and 14 higher by 0.2 to 1.0. So the fastest rate at 250 °C moved over a hundredfold on 17 of 75 faces. Both searches share their potentials and their rules for sites, and can miss the same path.", "Outside the rates, energies are electronic ones, extrapolated to no smearing, with no zero-point, thermal or entropy terms and no spin–orbit coupling. They hold for this slab and coverage, and the slab's size wasn't varied for this case.", "These are calculated steps on ideal slabs, and no forecast of whether or where a film grows, even where the methods agree. A rule that we built on such steps called 22 of 50 published cases of selective deposition rightly (44%), where always saying “no selectivity” gets 25."], "on_the_full_layer": {"the_layer_alone": {"room_above_the_roomiest_site_Å": 2.4, "work_function_eV": 2.73, "dipole_e_Å": 1.9}, "binding": {"value": {"quantity": "adsorption energy of the whole precursor, which is negative where it binds", "eV": {"r²SCAN+rVV10": -1.16, "optB88-vdW": -0.98, "rev-vdW-DF2": -0.86}, "agreement": "The slab's 3 methods with dispersion agree on the sign, and span 0.30 eV, or 26% of r²SCAN+rVV10's value."}, "held_by": "bonding of its Hf to an inhibitor's C and bonding of its Cl to the face's W", "shortest_distances_Å": {"its Cl to the face's W": 2.82, "its Hf to an inhibitor's C": 2.23}, "height_of_its_Hf_above_the_undisturbed_layer's_highest_heavy_atom_Å": 0.9, "bader_charge_of_the_bound_molecule_e": -0.29}, "reactions": [{"sort": "scission of its Hf–Cl bond", "equation": "HfCl₄ → HfCl₃* + Cl*", "outcome": "DFT converged a saddle, which in the learned potential leads from the whole precursor to the products. On the way in between the inhibitors, the potential found no hump that lay above both its own top of the reaction and a level 1.1 eV under the gas.", "values": [{"quantity": "energy of the saddle, from the layer and the gas apart", "eV": {"r²SCAN+rVV10": -0.94, "optB88-vdW": -0.79, "rev-vdW-DF2": -0.68}, "agreement": "The slab's 3 methods with dispersion agree on the sign, and span 0.26 eV, or 28% of r²SCAN+rVV10's value."}, {"quantity": "barrier, from the bound precursor to the saddle", "eV": {"r²SCAN+rVV10": 0.22, "optB88-vdW": 0.2, "rev-vdW-DF2": 0.17}, "agreement": "The slab's 3 methods with dispersion span 0.05 eV, or 23% of r²SCAN+rVV10's value."}, {"quantity": "that top less the same reaction's on the clean face, each from its own reactants apart, in its own cell and at its own best site, which needn't be the same one", "eV": {"r²SCAN+rVV10": 2.08, "optB88-vdW": 1.66, "rev-vdW-DF2": 1.93}, "agreement": "The slab's 3 methods with dispersion agree on the sign, and span 0.42 eV, or 20% of r²SCAN+rVV10's value."}, {"quantity": "reaction energy with all the products on the surface, from the layer and the gas apart", "eV": {"r²SCAN+rVV10": -1.0, "optB88-vdW": -0.82, "rev-vdW-DF2": -0.74}, "agreement": "The slab's 3 methods with dispersion agree on the sign, and span 0.26 eV, or 26% of r²SCAN+rVV10's value."}], "states": [{"state": "the reaction's top", "energy_eV": -0.94, "lengths_Å": {"Hf142–Cl146": 3.32, "Cl146–W68": 3.36}, "height_of_its_Hf_above_the_undisturbed_layer's_highest_heavy_atom_Å": 0.9, "bonded_neighbours_Å": {"W68": "C130 2.47, 10 W at 2.63 to 3.16", "Hf142": "C93 2.19, C92 2.44, C91 2.73, Cl144 2.33, Cl145 2.34, Cl143 2.37", "Cl146": "W73 2.57"}, "bader_charges_e": {"W68": 0.19, "Hf142": 2.33, "Cl146": -0.69}, "work_function_eV": 3.73, "dipole_e_Å": 1.08}, {"state": "the products on the surface", "energy_eV": -1.0, "lengths_Å": {"Hf142–Cl146": 3.99, "Cl146–W68": 3.25}, "height_of_its_Hf_above_the_undisturbed_layer's_highest_heavy_atom_Å": 0.9, "bonded_neighbours_Å": {"W68": "C130 2.48, 10 W at 2.63 to 3.16", "Hf142": "C93 2.26, C91 2.38, C92 2.44, Cl143 2.35, Cl144 2.35, Cl145 2.37", "Cl146": "W73 2.49"}, "bader_charges_e": {"W68": 0.2, "Hf142": 2.33, "Cl146": -0.67}, "work_function_eV": 3.81, "dipole_e_Å": 1.02}], "positions_Å": {"the reaction's top": "W68 5.04 2.18 12.58; W73 7.54 3.26 12.68; C91 10.32 -0.77 14.93; C92 9.55 0.44 14.52; C93 10.19 1.76 14.96; Hf142 9.56 0.96 16.90; Cl143 7.77 -0.51 17.40; Cl144 11.45 0.20 18.04; Cl145 9.22 2.95 18.08; Cl146 7.23 2.49 15.10"}}], "not_searched": ["No attack on the inhibitor was searched, since none of the usual sorts suits it and this precursor."], "rates": {"celsius": [150, 250, 350], "gas_pressure_Pa": 10, "log10_collisions_with_a_site_per_second": [4.2, 4.1, 4.1], "the_whole_molecule": {"vibrations": "estimated", "entropy_of_adsorption_J_per_mol_K_at_250_C_and_1_bar": -200, "desorption": {"log10_prefactor_per_second_at_250_C": 18.3, "arrhenius_activation_energy_eV_at_250_C": {"r²SCAN+rVV10": 1.1, "rev-vdW-DF2": 0.8, "optB88-vdW": 0.92}, "log10_rate_constant_per_second": {"r²SCAN+rVV10": [5.2, 7.7, 9.4], "rev-vdW-DF2": [8.8, 10.6, 11.9], "optB88-vdW": [7.3, 9.4, 10.9], "spread": [3.6, 2.9, 2.5]}}, "log10_share_of_sites_taken_if_it_did_not_react": {"r²SCAN+rVV10": [-1.0, -3.6, -5.3], "rev-vdW-DF2": [-4.6, -6.5, -7.8], "optB88-vdW": [-3.2, -5.3, -6.8], "spread": [3.6, 2.9, 2.5]}}, "reactions": [{"equation": "HfCl₄ → HfCl₃* + Cl*", "note": "By r²SCAN+rVV10 at 150 °C its product mostly falls back, so its rate rests on the assumed further step, and would be higher if that is quicker.", "vibrations": "from the clean face and estimated", "over_its_transition_state_from_the_bound_molecule": {"log10_prefactor_per_second_at_250_C": 13.1, "arrhenius_activation_energy_eV_at_250_C": {"r²SCAN+rVV10": 0.27, "rev-vdW-DF2": 0.22, "optB88-vdW": 0.24}, "log10_rate_constant_per_second": {"r²SCAN+rVV10": [9.9, 10.5, 10.9], "rev-vdW-DF2": [10.5, 11.0, 11.3], "optB88-vdW": [10.2, 10.8, 11.2], "spread": [0.6, 0.5, 0.4]}}, "log10_reverse_rate_constant_per_second": {"r²SCAN+rVV10": [12.0, 12.1, 12.2], "rev-vdW-DF2": [12.0, 12.1, 12.2], "optB88-vdW": [12.2, 12.3, 12.3], "spread": [0.2, 0.2, 0.1]}, "log10_rate_of_first_reaching_its_product_per_site_per_second": {"r²SCAN+rVV10": [4.2, 4.1, 4.1], "rev-vdW-DF2": [4.1, 4.0, 3.4], "optB88-vdW": [4.2, 4.1, 3.9], "spread": [0.1, 0.1, 0.7]}, "log10_rate_per_site_per_second": {"r²SCAN+rVV10": [-3.1, -5.1, -6.5], "rev-vdW-DF2": [-6.1, -7.6, -8.6], "optB88-vdW": [-5.1, -6.8, -8.0], "spread": [3.0, 2.5, 2.1]}}]}}, "on_the_layer_with_one_molecule_missing": {"the_layer_alone": {"room_above_the_roomiest_site_Å": 4.7, "work_function_eV": 3.15, "dipole_e_Å": 1.55}, "binding": {"value": {"quantity": "adsorption energy of the whole precursor, which is negative where it binds", "eV": {"r²SCAN+rVV10": -3.53, "optB88-vdW": -3.23, "rev-vdW-DF2": -3.16}, "agreement": "The slab's 3 methods with dispersion agree on the sign, and span 0.37 eV, or 10% of r²SCAN+rVV10's value."}, "held_by": "bonding of its Hf to the face's W and bonding of its Cl to the face's W", "shortest_distances_Å": {"its Cl to the face's W": 2.62, "its Hf to the face's W": 2.62}, "height_of_its_Hf_above_the_undisturbed_layer's_highest_heavy_atom_Å": -0.9, "bader_charge_of_the_bound_molecule_e": -0.9}, "reactions": [{"sort": "scission of its Hf–Cl bond", "equation": "HfCl₄ → HfCl₃* + Cl*"}, {"sort": "the reaction of a pose as DFT relaxed it", "equation": "HfCl₄ → its products* (Hf–Cl parted)", "outcome": "A pose that the learned potential had reached from the gas, with springs keeping the precursor whole, reacted as DFT relaxed it. No barrier before that pose was searched for.", "values": [{"quantity": "reaction energy with all the products on the surface, from the layer and the gas apart", "eV": {"r²SCAN+rVV10": -3.23, "optB88-vdW": -2.93, "rev-vdW-DF2": -2.87}, "agreement": "The slab's 3 methods with dispersion agree on the sign, and span 0.36 eV, or 11% of r²SCAN+rVV10's value."}], "states": [{"state": "the products on the surface", "energy_eV": -3.23, "height_of_its_Hf_above_the_undisturbed_layer's_highest_heavy_atom_Å": -0.9, "bonded_neighbours_Å": {"Hf123": "Cl124 2.37, Cl127 2.40, Cl126 2.43, W67 2.74, W83 3.20, W84 3.24, W68 3.30"}, "bader_charges_e": {"Hf123": 1.94}, "work_function_eV": 3.87, "dipole_e_Å": 0.96}]}], "not_searched": ["No further reaction was searched, since in the learned potential the precursor reacts freely with the face itself."], "note_on_the_rates": "The bound precursor hardly leaves at these temperatures, so its metal is taken up however slowly it then reacts.", "rates": {"celsius": [150, 250, 350], "gas_pressure_Pa": 10, "log10_collisions_with_a_site_per_second": [4.2, 4.1, 4.1], "the_whole_molecule": {"vibrations": "estimated", "entropy_of_adsorption_J_per_mol_K_at_250_C_and_1_bar": -200, "desorption": {"log10_prefactor_per_second_at_250_C": 18.3, "arrhenius_activation_energy_eV_at_250_C": {"r²SCAN+rVV10": 3.47, "rev-vdW-DF2": 3.1, "optB88-vdW": 3.17}, "log10_rate_constant_per_second": {"r²SCAN+rVV10": [-23.0, -15.1, -9.7], "rev-vdW-DF2": [-18.6, -11.5, -6.7], "optB88-vdW": [-19.5, -12.2, -7.3], "spread": [4.4, 3.6, 3.0]}}, "log10_share_of_sites_taken_if_it_did_not_react": {"r²SCAN+rVV10": [0.0, 0.0, 0.0], "rev-vdW-DF2": [0.0, 0.0, 0.0], "optB88-vdW": [0.0, 0.0, 0.0], "spread": [0.0, 0.0, 0.0]}}, "reactions": [{"equation": "HfCl₄ → HfCl₃* + Cl*"}, {"equation": "HfCl₄ → its products* (Hf–Cl parted)", "note": "No barrier was found on the path to its product. By r²SCAN+rVV10 at 150 °C its product mostly falls back, so its rate rests on the assumed further step, and would be higher if that is quicker.", "vibrations": "estimated", "log10_rate_per_site_per_second_if_it_were_the_only_reaction": {"r²SCAN+rVV10": [-3.6, -2.9, -2.3], "rev-vdW-DF2": [-3.4, -2.7, -2.2], "optB88-vdW": [-3.6, -2.8, -2.3], "spread": [0.2, 0.2, 0.1]}}]}}, "run_times": ["annealing of the layer with the learned potential PET-MAD and D3(BJ), 2 runs (122 to 141 atoms): 258 to 484 s each on 16 vCPUs (AMD EPYC).", "search for the precursor's poses on the layer with the learned potential PET-MAD and D3(BJ), 2 runs (127 to 146 atoms): 355 to 540 s each on 16 vCPUs (AMD EPYC, Intel Xeon).", "search for the precursor's reaction in the layer with the learned potential PET-MAD and D3(BJ), 2 runs (127 to 146 atoms): 1,110 to 1,239 s each on 16 vCPUs (AMD EPYC, Intel Xeon).", "r²SCAN+rVV10 relaxation of a molecule in the DFT code, with the learned potential PET-MAD choosing the steps (5 atoms): 25 s on 8 vCPUs (AMD EPYC).", "r²SCAN+rVV10 single point of a molecule in the DFT code, with a search for lower electronic states (5 atoms): 30 s on 8 vCPUs (AMD EPYC).", "r²SCAN+rVV10 relaxation, with the learned potential PET-MAD choosing the steps, 9 runs (122 to 146 atoms): 65 to 639 s each on 16 vCPUs (AMD EPYC, Intel Xeon).", "anneals by molecular dynamics, and relaxations with a learned potential, and not DFT, 5 runs (127 to 146 atoms): 146 to 297 s each on one shared H100.", "r²SCAN+rVV10 single point, with a search for lower electronic states, 9 runs (122 to 146 atoms): 755 to 2,809 s each on 16 vCPUs (AMD EPYC, Intel Xeon).", "r²SCAN+rVV10 search for a saddle in the DFT code, with the learned potential PET-MAD choosing the steps, 2 runs (127 to 146 atoms): 477 to 1,144 s each on 16 vCPUs (AMD EPYC, Intel Xeon).", "rev-vdW-DF2 single point, with a search for lower electronic states, 9 runs (122 to 146 atoms): 362 to 1,627 s each on 16 vCPUs (AMD EPYC, Intel Xeon).", "optB88-vdW single point, with a search for lower electronic states, 9 runs (122 to 146 atoms): 473 to 1,408 s each on 16 vCPUs (AMD EPYC, Intel Xeon).", "rev-vdW-DF2 single point of a molecule in the DFT code, with a search for lower electronic states (5 atoms): 24 s on 8 vCPUs (AMD EPYC).", "optB88-vdW single point of a molecule in the DFT code, with a search for lower electronic states (5 atoms): 24 s on 8 vCPUs (AMD EPYC)."]}